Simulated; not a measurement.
{"formula": "Cs4InBr6", "space_group": "P4/mnc", "property": "magnetic ground state among collinear orders", "method": {"name": "r²SCAN+rVV10", "program": "dft", "known_error": "On insulators without a U in our tests, it told rightly whether a magnet has a net moment or is an antiferromagnet in 124 of 135, missed measured ordered moments by 0.4 μB on average, and gave an order to 9 of 22 that really have none. Its competing phases and elements may have used any of our builds. Put on one zero, their energies agreed within 0.13 meV per atom in nine of ten, but about one magnetic run in fifty ended in another state."}, "notes": ["The moments are spins alone, and a site's is that within a sphere whose radius is about 0.4 of its atom's shortest bond.", "A label such as Br1 counts that element's sites, in the structure's order."], "caution": "Some of these results are doubtful; see the notes after them.", "values": {"magnetic_order": "antiferromagnetic", "kind_of_order_is_decided_in_this_method": true, "net_moment_μB_per_formula_unit": 0.0, "site_moments_μB": {"In": [0.29, -0.29], "Br1": [0.11, -0.11], "Br2": [0.05, -0.05]}, "list_of_orders": [{"order": "the ground state's order (spins opposed in all of the In–In pairs at 8.29 Å)", "energy_meV_per_magnetic_atom": -8.7}, {"order": "spins opposed in half of the In–In pairs at 8.29 Å", "energy_meV_per_magnetic_atom": -4.8}, {"order": "parallel spins", "energy_meV_per_magnetic_atom": 0}, {"order": "no moments", "energy_meV_per_magnetic_atom": 47}]}, "structure": {"cell": {"a": 9.413, "c": 9.875}, "sites": [["Cs", "8g", 0.1526, 0.6526, 0.25], ["In", "2a", 0, 0, 0], ["Br", "4e", 0, 0, 0.2872], ["Br", "8h", 0.1166, 0.3022, 0]], "relaxed_in": "r²SCAN+rVV10", "starting_structure": "a calculated one from the Alexandria database"}, "ground_state": {"method": "r²SCAN+rVV10", "program": "dft", "energy_above_hull_meV_per_atom": 80}, "notes_on_the_results": {"notes": ["By their coarse meshes of k-points, the list's energies can be several meV off.", "Spins are opposed in all of the In–In pairs at 8.29 Å and in none at 9.41 Å. The spins form alternating (001) layers, 4.9 Å apart. With its spins parallel, the net moment is 0.98 μB per formula unit, which counts the spin outside the spheres too.", "This is the lowest state found from four collinear starts. The list's distances and energies, per In, are from rougher runs with fewer k-points, on the structure relaxed from parallel spins. With the full k-points, and relaxed only where that promised a gain, this state lies 8.8 meV per In below parallel spins. Relaxing this order promised next to no gain, so its structure is the one to which the parallel start relaxed.", "In r²SCAN+rVV10, a gap as narrow as this crystal's is often half the real one, or less."]}}